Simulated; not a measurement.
{"formula": "Tl2HgSiSe4", "space_group": "I-42m", "property": "Seebeck coefficient against doping and temperature", "of": {"carriers": "electrons"}, "method": {"name": "Boltzmann equation at a constant relaxation time, on HSE06's bands with spin–orbit coupling, as our own script fitted them to its levels and r²SCAN's", "program": "The DFT code and BoltzTraP2 26.3.1", "known_error": "In our tests on 16 doped crystals with gaps under 1 eV in r²SCAN, it missed 66 measured coefficients by 20 μV/K in the median, and nine in ten by under 70."}, "notes": ["BoltzTraP2 interpolated the bands from 102 k-points that symmetry leaves distinct, and misses further points near the edges by about 2 meV.", "Each mass is that of one parabolic band with as many electrons and the same conductivity or Seebeck coefficient.", "The values without an axis are for grains of all orientations side by side.", "While one sign of carrier conducts, the coefficient depends on how the relaxation time changes with energy, and not on its length. The second set of values has scattering in proportion to the density of states, which in doped crystals missed measurements by more, nearly always falling short, and sometimes had the wrong sign.", "Doping only moves the Fermi level in the static crystal's bands, which is crude at 10²¹ per cm³. Phonon drag and polarons are left out, and whether the crystal can be so doped or so heated isn't calculated.", "The remaining notes are on the crystal's structure and ground state.", "Without spin–orbit coupling, a narrow gap in r²SCAN+rVV10 of a compound of Sb, Te, Hg or Tl can be too wide as well as too narrow.", "With spin–orbit coupling a gap in r²SCAN+rVV10 is usually too narrow, so it needn't be nearer the real one than the gap without."], "caution": "Some of these results are doubtful; see the notes after them.", "values": {"net_doping_per_cm3": [1e+18, 1e+19, 1e+20, 1e+21], "seebeck_coefficient_microvolt_per_K": {"300 K": [-416, -226, -86, null], "600 K": [-521, -326, -153, null], "900 K": [-574, -384, -198, null]}, "seebeck_coefficient_with_scattering_by_density_of_states_microvolt_per_K": {"300 K": [-362, -175, -51, null], "600 K": [-458, -265, -106, null], "900 K": [-516, -323, -148, null]}, "seebeck_coefficient_by_axis_microvolt_per_K": {"a": {"300 K": [-410, -220, -81, null], "600 K": [-513, -318, -149, null], "900 K": [-564, -379, -196, null]}, "c": {"300 K": [-422, -232, -90, null], "600 K": [-527, -332, -157, null], "900 K": [-583, -388, -200, null]}}, "conductivity_over_relaxation_time_1e18_per_ohm_m_s": {"300 K": [0.056, 0.56, 5.6, null], "600 K": [0.056, 0.56, 5.7, null], "900 K": [0.057, 0.57, 5.8, null]}, "conductivity_over_relaxation_time_by_axis_1e18_per_ohm_m_s": {"a": {"300 K": [0.04, 0.39, 3.6, null], "600 K": [0.038, 0.38, 3.6, null], "900 K": [0.038, 0.37, 3.7, null]}, "c": {"300 K": [0.088, 0.89, 9.5, null], "600 K": [0.093, 0.94, 9.8, null], "900 K": [0.097, 0.97, 9.9, null]}}, "undoped_seebeck_coefficient_microvolt_per_K": {"600 K": -183, "900 K": -194}, "undoped_seebeck_coefficient_with_scattering_by_density_of_states_microvolt_per_K": {"600 K": -544, "900 K": -408}, "undoped_seebeck_coefficient_by_axis_microvolt_per_K": {"a": {"600 K": 214, "900 K": 87}, "c": {"600 K": -886, "900 K": -614}}, "undoped_conductivity_over_relaxation_time_1e18_per_ohm_m_s": {"600 K": 0.00011, "900 K": 0.0071}, "undoped_conductivity_over_relaxation_time_by_axis_1e18_per_ohm_m_s": {"a": {"600 K": 0.00011, "900 K": 0.0064}, "c": {"600 K": 0.00012, "900 K": 0.0085}}, "undoped_carriers_of_each_sign_per_cm3": {"600 K": 1200000000000000.0, "900 K": 7.8e+16}, "fermi_level_above_the_conduction_band_bottom_eV": {"300 K": [-0.06, 0.01, 0.13, null], "600 K": [-0.17, -0.05, 0.11, null], "900 K": [-0.31, -0.13, 0.08, null]}, "conductivity_mass_in_electron_masses": {"300 K": [0.5, 0.5, 0.51, null], "600 K": [0.5, 0.5, 0.5, null], "900 K": [0.5, 0.49, 0.49, null]}, "seebeck_mass_in_electron_masses": {"300 K": [0.55, 0.56, 0.65, null], "600 K": [0.62, 0.62, 0.68, null], "900 K": [0.66, 0.66, 0.68, null]}, "highest_power_factor_over_relaxation_time_1e10_W_per_m_K2_s": {"300 K": 4.5, "600 K": 15, "900 K": 26}, "doping_at_that_power_factor_per_cm3": {"300 K": 2e+20, "600 K": 2e+20, "900 K": 2e+20}, "seebeck_coefficient_at_that_power_factor_microvolt_per_K": {"300 K": -60, "600 K": -108, "900 K": -136}, "with_a_coefficient_of_at_least_100_microvolt_per_K": {"highest_power_factor_over_relaxation_time_1e10_W_per_m_K2_s": {"300 K": 4.0}, "doping_at_that_power_factor_per_cm3": {"300 K": 7e+19}, "seebeck_coefficient_at_that_power_factor_microvolt_per_K": {"300 K": -100}}, "gap_of_these_bands_eV": 1.1}, "structure": {"cell": {"a": 7.969, "c": 6.744}, "sites": [["Tl", "4c", 0, 0.5, 0], ["Hg", "2a", 0, 0, 0], ["Si", "2b", 0, 0, 0.5], ["Se", "8i", 0.1627, 0.1627, 0.294]], "relaxed_in": "r²SCAN+rVV10", "starting_structure": "a calculated one from the Materials Project"}, "ground_state": {"method": "r²SCAN+rVV10", "program": "dft", "energy_above_hull_meV_per_atom": 0, "magnetic_order": "none"}, "notes_on_the_results": {"notes": ["The bands are r²SCAN's, corrected by a fit to HSE06's own levels at 36 k-points. Near the edges the fit misses a point that is left out of it by about 1 meV, on average.", "The bands have a gap of 1.10 eV, against a gap of 0.91 eV in r²SCAN with spin–orbit coupling.", "Within 0.3 eV of their bottom, the conduction bands have minima at the zone-boundary point k = (1, 0, 0) (one valley). Here k is in the reciprocal axes of the conventional cell. Valleys with a barrier of under 15 meV between them count as one.", "The undoped values hang on the gap, and the coefficient above all on the assumption that electrons and holes have the same relaxation time. At 600 and 900 K they hold only for a perfect crystal, since a real one's defects can outnumber so few carriers. At 600 K the coefficient can be tens of μV/K off, since the sums count no state over 18 kT from the Fermi level. At 300 K the gap is too wide for the sums to give them.", "A null Seebeck coefficient at one doping is where the Fermi level would lie over 0.5 eV beyond the gap, which wasn't calculated.", "The highest power factor is sought among the dopings of 10¹⁷ to 10²¹ per cm³ that give the coefficient the carriers' own sign, and leave the Fermi level within 0.5 eV of the gap. At 300 K its coefficient is under 100 μV/K in size, so the carriers' own conduction of heat would leave a poor thermoelectric."]}, "run_times": {"this_property": ["r²SCAN single point, 2 runs (8 atoms): 7 s (45 k-points) and 18 s (192 k-points) on 4 vCPUs (AMD EPYC).", "r²SCAN single point with band energies, 2 runs (8 atoms, 45 k-points): 10 s (bands at 10 k-points) and 16 s (bands at 36 k-points) on 4 vCPUs (AMD EPYC).", "r²SCAN+SOC single point with band energies, 3 runs (8 atoms, 45 k-points): from 15 s (bands at 27 k-points) to 21 s (bands at 52 k-points) on 16 vCPUs (AMD EPYC), summing to 56 s.", "r²SCAN+SOC single point with band energies (8 atoms, 45 k-points, bands at 6 k-points): 23 s on 4 vCPUs (AMD EPYC).", "Gaussian-process model of a hybrid's correction to the bands, 3 runs: 1 to 2 s each on 4 vCPUs (AMD EPYC), summing to 5 s.", "HSE06+SOC single point with band energies, 2 runs (8 atoms, 3×3×3 k-mesh, light settings): 1.9 min (bands at 12 k-points) and 3.3 min (bands at 18 k-points) on 16 vCPUs (AMD EPYC).", "BoltzTraP2, band interpolation and Boltzmann transport (8 atoms, 12 bands, 102 irreducible k-points): 6 s on 4 vCPUs (AMD EPYC).", "BoltzTraP2, band interpolation and search for valleys (8 atoms, 12 bands, 102 irreducible k-points): 3 s on 4 vCPUs (AMD EPYC).", "Together these used 1.7 vCPU-hours."]}}